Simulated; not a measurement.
{"formula": "CsPtWO6", "space_group": "Imma", "property": "orbital make-up of the electronic states", "method": {"name": "r²SCAN, with Löwdin's projections of the states", "program": "our DFT code", "known_error": "In our tests on 61 crystals, our DFT code and VASP agreed within 0.05 eV on a centre and 1 point on a share nine times in ten, but another choice of orbitals often changes a share by 10 to 60% of itself, and typically moves a centre by 0.1 eV, or by 0.3 for an early metal's d and 0.7 for a metal's p."}, "notes": ["Our DFT code projects the states on free atoms' orbitals, made orthogonal by Löwdin's method, and our own script averages over energy, so counts and shares are approximate.", "A shell's centre is the mean energy of the middle 80% of its filled states, over all its element's atoms, and its marks are the means around their 10% and 90% points. Its count includes its share of the bonds, so a formally empty shell has one too.", "What a shell has below the lowest energy that is counted, as in the 2s bands of N, O and F, is left out, so its count can be short.", "Energies are from the Fermi level, and states are counted down to −12 eV, or −17 for Cs 5p. A shell may have gaps between its marks, so its centre is a mean and needn't be a level. Weight in a distant band can pull a mark far out, and the centre too.", "Densities of states are of both spins, and are converged to about 5%, except beside narrow peaks and in dips. Those at the Fermi level are averaged over about 0.1 eV, so beside a steep edge they take in its tail.", "The empty d shell of Cs isn't projected on, though those of Ca, Sr and Ba are. So the other atoms' figures take in part of that weight, and can read up to about a fifth higher than they would beside one of those three.", "The rest of the states lies in shells that aren't named, such as most elements' outer s, or in no orbital, as between the atoms. Most metals' empty p shells aren't projected on, so their neighbours' counts and shares take in part of that weight.", "These states are calculated without spin–orbit coupling, which would split Cs 5p, Pt 5d and W 5d.", "The remaining notes are on the crystal's structure and ground state.", "Without a U, r²SCAN can turn an insulating oxide or halide with moments into a metal.", "r²SCAN can give a metal moments that are too large, or that the real one lacks, and can choose the wrong order."], "caution": "The crystal's structure or ground state is in some doubt; see the notes after the results.", "values": {"filled_shells": {"Cs 5p": {"electrons_per_atom": 6.0, "centre_eV": -6.53, "lower_mark_eV": -7.0, "upper_mark_eV": -5.4}, "Pt 5d": {"electrons_per_atom": 7.3, "centre_eV": -4.44, "lower_mark_eV": -7.3, "upper_mark_eV": -0.4}, "W 5d": {"electrons_per_atom": 3.1, "centre_eV": -4.78, "lower_mark_eV": -7.1, "upper_mark_eV": -2.6}, "O 2p": {"electrons_per_atom": 4.8, "centre_eV": -3.13, "lower_mark_eV": -6.6, "upper_mark_eV": -0.8}}, "states_at_the_fermi_level_per_eV_per_atom": 0.31, "mean_states_per_eV_per_atom_in_ranges_from_the_fermi_level": {"−1.5 to 0 eV": 0.68, "−0.3 to 0 eV": 0.61, "0 to 0.3 eV": 0.2, "0 to 1.5 eV": 0.077}, "shares_at_the_fermi_level_percent": {"O 2p": 68, "Pt 5d": 29, "W 5d": 2, "the rest": 2}, "states_at_the_fermi_level_per_eV_per_atom_of_its_element": {"Pt 5d": 0.8, "W 5d": 0.043, "O 2p": 0.31}}, "structure": {"cell": {"a": 7.116, "b": 7.317, "c": 10.307}, "sites": [["Cs", "4e", 0, 0.25, 0.6273], ["Pt", "4c", 0.25, 0.25, 0.25], ["W", "4a", 0, 0, 0], ["O", "4e", 0, 0.25, 0.3239], ["O", "4e", 0, 0.25, 0.9395], ["O", "16j", 0.1897, 0.0599, 0.1213]], "relaxed_in": "r²SCAN", "starting_structure": "a calculated one from the Alexandria database"}, "ground_state": {"method": "r²SCAN", "program": "our DFT code", "energy_above_hull_meV_per_atom": 62, "magnetic_order": "ferromagnetic"}, "notes_on_the_results": {"notes": ["Within 1.5 eV of the Fermi level the density of states, per eV and atom and averaged over about 0.1 eV, is highest (1.07) at the lower end of that range. Unaveraged, it is under 0.002, as in a gap or a very light band, from about +0.83 to +1.23 eV.", "The remaining notes are on the crystal's structure and ground state.", "In its magnetic order, a distortion shifts atoms by up to 0.02 Å, which is averaged out in the structure that is given.", "Spin–orbit coupling takes the ground state's largest spin moment from 0.30 to 0.13 μB."]}, "run_times": {"this_property": ["Our DFT code, r²SCAN single point with density of states (36 atoms, 100 k-points, 567-point k-mesh for the density of states, spin-polarised): 30 min on 16 vCPUs (Intel Xeon)."]}}